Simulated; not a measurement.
{"formula": "Ag", "space_group": "P6_3/mmc", "property": "Seebeck coefficient against doping and temperature", "of": {"carriers": "holes"}, "method": {"name": "Boltzmann equation at a constant relaxation time, on r²SCAN's bands with spin–orbit coupling", "program": "The DFT code and BoltzTraP2 26.3.1", "known_error": "In our tests on six undoped semimetals at 300 K, it had the wrong sign in four, and missed the measured coefficients by 9 to 177 μV/K. In later tests with the DFT code on ScAs and WSi₂, whose bands overlap by over 1 eV, it had the right signs, and missed their small coefficients by up to 7 μV/K. Our only test on a doped crystal whose bands overlap by over 0.1 eV in r²SCAN was Cu₃SbSe₄, which is really a semiconductor, and there it missed measured coefficients by up to 340 μV/K."}, "notes": ["Each mass is that of one parabolic band with as many holes and the same conductivity or Seebeck coefficient. Those are of the holes alone, and count the undoped crystal's own among them. The Seebeck mass is null where no such band was found.", "The values without an axis are for grains of all orientations side by side.", "While one sign of carrier conducts, the coefficient depends on how the relaxation time changes with energy, and not on its length. The second set of values has scattering in proportion to the density of states, which in doped crystals missed measurements by more, nearly always falling short, and sometimes had the wrong sign. Among undoped semimetals it had the measured sign in CoSi, NbP, NbAs, TaAs and ScAs, but on r²SCAN's bands not in Fe₂VAl.", "Doping only moves the Fermi level in the static crystal's bands, which is crude at 10²¹ per cm³. Phonon drag and polarons are left out, and whether the crystal can be so doped or so heated isn't calculated."], "caution": "Some of these results are doubtful; see the notes after them.", "structure": {"cell": {"a": 2.9, "c": 9.504}, "sites": [["Ag", "2a", 0, 0, 0], ["Ag", "2c", "1/3", "2/3", 0.25]], "relaxed_in": "r²SCAN", "starting_structure": "a calculated one from the Materials Project"}, "values": {"seebeck_coefficient_microvolt_per_K": null}, "ground_state": {"method": "r²SCAN", "program": "dft", "energy_above_hull_meV_per_atom": 0, "magnetic_order": "none"}, "notes_on_the_results": {"notes": ["The interpolation misses further points by about 33 meV, which is more than our check allows. So the figures are only a guide, and aren't counted as this crystal's values.", "The undoped crystal's own electrons and holes change the coefficient by 10 μV/K or more up to 10²¹ per cm³ at 300 K, up to 10²¹ at 600 K and up to 10²¹ at 900 K, and the second set's often at heavier doping and lower temperature too. Those values, of which some even have their sign reversed, hang on the overlap, and on giving electrons and holes the same relaxation time. r²SCAN can close a real gap.", "The bands have an overlap of 6.85 eV, against an overlap of 7.00 eV without spin–orbit coupling. A narrow gap or an overlap can change much with the method, and these results with it.", "Within 0.3 eV of their top, the valence bands have maxima at a point near k = (0.31, 0.31, 0) (6 valleys). Here k is in the reciprocal axes of the conventional cell. Valleys with a barrier of under 15 meV between them count as one.", "BoltzTraP2 interpolated the bands from 800 k-points that symmetry leaves distinct, and misses further points in and around the overlap by about 33 meV.", "If the real crystal has a gap, even HSE06 may leave it too narrow or closed, since the structure was relaxed without one, which can move the bonds that set it.", "The undoped values hang on the overlap, and the coefficient above all on the assumption that electrons and holes have the same relaxation time.", "No doping that was calculated gives the coefficient the carriers' own sign, so they have no power factor."]}, "run_times": {"this_property": ["r²SCAN+SOC single point with band energies, 4 runs (4 atoms, 980 k-points): from 9 s (bands at 63 k-points) to 15 s (bands at 279 k-points) on 16 vCPUs (AMD EPYC), summing to 49 s.", "BoltzTraP2, band interpolation and Boltzmann transport (4 atoms, 16 bands, 800 irreducible k-points): 77 s on 4 vCPUs (Intel Xeon).", "BoltzTraP2, band interpolation and search for valleys (4 atoms, 16 bands, 800 irreducible k-points): 51 s on 4 vCPUs (Intel Xeon).", "Together these used 22 vCPU-minutes."]}}